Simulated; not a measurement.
{"formula": "MgRh", "space_group": "Pm-3m", "property": "phonon-limited electrical resistivity", "method": {"name": "Harmonic phonons and their coupling to the electrons by linear response in r²SCAN, without spin–orbit coupling, and then the Boltzmann equation, whose result our own script scales to the converged plasma energy", "program": "dft", "known_error": "In our tests it gave 0.35 to 1.6 times the measured resistivities of 37 compounds, and typically 0.85 times."}, "notes": ["The mesh of phonons stands for a supercell 13 Å wide. The electrons' smearing of 0.4 eV, with which the phonons were calculated, can hide a weak charge-density wave. For the sums over the Fermi surface, the phonons and their coupling were interpolated onto a much denser mesh.", "The wire is a square one along an edge of the cubic cell, whose walls scatter every electron diffusely. Wires in other directions may differ: in our two tests on cubic metals, they gave up to 7% more in NiAl, and about twice as much in ReO₃.", "In our tests on 20 superconductors, λ in r²SCAN was typically 1.5 times the value inferred from experiment."], "caution": "Some of these results are doubtful; see the notes after them.", "values": {"resistivity_300K_microohm_cm": 4.4, "resistivity_rise_300K_percent_per_K": 0.36, "resistivity_77K_microohm_cm": 0.77, "resistivity_of_8nm_wire_along_best_of_three_axes_300K_microohm_cm": 12, "current_weighted_mean_free_path_300K_nm": 18, "drude_lifetime_300K_fs": 22, "electronic_thermal_conductivity_by_wiedemann_franz_300K_W_per_m_K": 170, "plasma_energy_eV": 7.2, "root_mean_square_fermi_speed_1e6_m_per_s": 0.81, "states_of_both_spins_at_fermi_level_per_eV_per_atom": 0.45, "electron_phonon_coupling_lambda": 0.19, "transport_electron_phonon_coupling": 0.2, "phonon_energy_below_which_half_of_the_transport_coupling_lies_meV": 14, "phonon_energy_below_which_half_of_the_resistivity_at_77K_lies_meV": 13}, "structure": {"cell": {"a": 3.09}, "sites": [["Mg", "1a", 0, 0, 0], ["Rh", "1b", 0.5, 0.5, 0.5]], "relaxed_in": "r²SCAN", "starting_structure": "a measured one from the Crystallography Open Database"}, "ground_state": {"method": "r²SCAN", "program": "dft", "energy_above_hull_meV_per_atom": 0, "magnetic_order": "none"}, "notes_on_the_results": {"notes": ["In μΩ cm, the resistivity is 1207 times the transport coupling, λ_tr, over the square of the plasma energy in eV, times 0.96 for how fully 300 K excites the phonons, and times 0.98 for the rest: the current favours the states that scatter least, and the bands change within kT of the Fermi level. The rise with temperature and the value at 77 K are by Ziman's formula, which at 77 K lay 10 to 80% above the full Boltzmann equation in our tests.", "The mean free path isn't scaled to the converged plasma energy, and its convergence with the mesh for the Fermi surface wasn't checked. With an eighth of the points on the mesh for the Fermi surface, the resistivity comes out within 1%, and the wire's differs by 9%. The full mesh's density of states is within 3% of the converged one. The phonons' own mesh wasn't refined. At q = (0.5, 0, 0) and q = (0.5, 0.5, 0) in the reciprocal axes of the cell that is given, where a distortion would double the primitive cell, the phonons are merely interpolated, so an instability there could be missed."]}, "run_times": {"this_property": ["r²SCAN single point (2 atoms, 500 k-points): 2 s on 4 vCPUs (Intel Xeon 6975P-C).", "r²SCAN relaxation, 2 runs (2 atoms): 4 s (3,456 k-points, 3 steps) and 4 s (6,750 k-points, 2 steps) on 4 vCPUs.", "r²SCAN DFPT electron–phonon coupling with its ground state, Boltzmann resistivity and Eliashberg equations (2 atoms, 1,458 k-points, 54-point q-mesh, 21,296-point fine k- and q-mesh): 5.3 min on 16 vCPUs (AMD EPYC).", "Together these used 86 vCPU-minutes."]}}